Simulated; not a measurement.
{"formula": "Cs2KNpO5", "space_group": "Immm", "property": "electric field gradients and quadrupole couplings", "method": {"name": "r²SCAN", "program": "dft", "known_error": "In our tests on 74 crystals, 83 quadrupole couplings of various elements lay typically 10% from the measured ones, and within 25% four times in five, though small ones can be far off."}, "notes": ["The gradients are for atoms at rest. Vzz is the tensor's principal value of largest size. A coupling is the size of eQVzz/h, for the isotope's tabulated quadrupole moment Q (Stone, IAEA, INDC(NDS)-0833, 2021). A site's number counts its element's sites in the structure's order. The gradients are calculated with harder PAW data than usual, which can change the gradients at elements other than Np by about a tenth.", "Spin–orbit coupling is left out, which can move the gradients at and beside Np. In our tests it moved some heavy elements' by next to nothing, and Bi's in Bi₂Se₃ by over half.", "The remaining notes are on the crystal's structure and ground state.", "Where empty 5f levels set the gap, that in r²SCAN can be far narrower than a hybrid functional's, and we haven't tested it against measurement.", "With spin–orbit coupling a gap in r²SCAN is usually too narrow, so it needn't be nearer the real one than the gap without."], "structure": {"cell": {"a": 4.344, "b": 6.328, "c": 13.8}, "sites": [["Cs", "4i", 0, 0, 0.2759], ["K", "2b", 0, 0.5, 0.5], ["Np", "2d", 0.5, 0, 0.5], ["O", "2c", 0.5, 0.5, 0], ["O", "8l", 0, 0.2831, 0.1003]], "relaxed_in": "r²SCAN", "starting_structure": "a calculated one from the Alexandria database"}, "values": {"sites": {"Cs": {"Vzz_1e21_V_per_m2": -16.9, "asymmetry": 0.01, "isotope": "133Cs", "quadrupole_coupling_size_MHz": 1.4, "highest_NQR_line_MHz": 0.3}, "K": {"Vzz_1e21_V_per_m2": 2.69, "asymmetry": 0.05, "isotope": "39K", "quadrupole_coupling_size_MHz": 3.92, "highest_NQR_line_MHz": 1.96}, "Np": {"Vzz_1e21_V_per_m2": -46.4, "asymmetry": 0.11, "Vzz_axis": "along a (towards a neighbouring O)"}, "O1": {"Vzz_1e21_V_per_m2": 3.75, "asymmetry": 0.24, "isotope": "17O", "quadrupole_coupling_size_MHz": 2.32, "highest_NQR_line_MHz": 0.688}, "O2": {"Vzz_1e21_V_per_m2": 3.3, "asymmetry": 0.63, "isotope": "17O", "quadrupole_coupling_size_MHz": 2.04, "highest_NQR_line_MHz": 0.575}}}, "ground_state": {"method": "r²SCAN", "program": "dft", "energy_above_hull_meV_per_atom": 29, "magnetic_order": "none"}, "run_times": {"this_property": ["r²SCAN single point with electric field gradients (9 atoms, 192 k-points, 800 eV cutoff): 49 s on 4 vCPUs (Intel Xeon)."]}}